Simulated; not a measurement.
{"formula": "C38H22Br2N2O6Zn", "space_group": "P-1", "property": "Bader charges", "method": {"name": "r²SCAN+rVV10, with Bader's analysis of the density", "program": "our DFT code", "known_error": "In our tests on over 100 crystals, our DFT code's and VASP's mean charges of an element differed by 0.01 e in the median, and by about 0.3 e at most, in perchlorates, where our DFT code's match a calculation with all the electrons."}, "notes": ["Sites are numbered by element in the order of the structure's list, and are given only where an element's atoms differ by 0.05 e or more.", "A Bader charge is not an oxidation state: in a salt it's usually smaller, and in an alloy it also counts how the atoms share the space.", "Our own script averages the atoms' charges, and gives any maximum of the density on a bond between two like atoms of a non-metal or metalloid to those atoms."], "caution": "The crystal's structure or ground state is in some doubt; see the notes after the results.", "values": {"mean_charges_e": {"N": -1.34, "H": 0.08, "Zn": 1.42, "C": 0.18, "O": -1.21, "Br": -0.09}, "charges_of_unlike_sites_e": {"C1": 0.87, "C2": 0.0, "C3": 0.9, "C4": -0.05, "C5": -0.13, "C6": -0.03, "C7": -0.04, "C8": -0.03, "C9": 0.02, "C10": -0.02, "C11": -0.03, "C12": 1.01, "C13": 0.53, "C14": -0.02, "C15": -0.02, "C16": -0.03, "C17": 0.53, "C18": -0.01, "C19": -0.02, "O1": -1.23, "O2": -1.21, "O3": -1.18}, "mean_basin_volumes_Å3": {"N": 12.7, "H": 6.3, "Zn": 8.8, "C": 10.2, "O": 15.9, "Br": 37.8}}, "structure": {"cell": {"a": 7.86, "b": 9.475, "c": 11.017, "alpha": 106.05, "beta": 103.69, "gamma": 98.89}, "sites": [["N", "2i", 0.274, 0.1148, 0.0276], ["H", "2i", 0.0218, 0.3426, 0.388], ["H", "2i", 0.1044, 0.5968, 0.0556], ["H", "2i", 0.1969, 0.3756, 0.1084], ["H", "2i", 0.2044, 0.1599, 0.8521], ["H", "2i", 0.2313, 0.7116, 0.9376], ["H", "2i", 0.3066, 0.148, 0.6607], ["H", "2i", 0.3096, 0.8138, 0.7667], ["H", "2i", 0.3551, 0.4021, 0.3384], ["H", "2i", 0.3726, 0.0797, 0.2057], ["H", "2i", 0.4077, 0.6471, 0.5183], ["H", "2i", 0.4839, 0.7186, 0.1302], ["Zn", "1a", 0, 0, 0], ["C", "2i", 0.0706, 0.1259, 0.2965], ["C", "2i", 0.0778, 0.2511, 0.4082], ["C", "2i", 0.1395, 0.8697, 0.2201], ["C", "2i", 0.1432, 0.0026, 0.3239], ["C", "2i", 0.1628, 0.2578, 0.5339], ["C", "2i", 0.17, 0.6049, 0.1561], ["C", "2i", 0.199, 0.7419, 0.2558], ["C", "2i", 0.2255, 0.0158, 0.4575], ["C", "2i", 0.2377, 0.1415, 0.5613], ["C", "2i", 0.2239, 0.4828, 0.1858], ["C", "2i", 0.2837, 0.7551, 0.3867], ["C", "2i", 0.311, 0.8977, 0.493], ["C", "2i", 0.3157, 0.1703, 0.9362], ["C", "2i", 0.312, 0.4976, 0.316], ["C", "2i", 0.3418, 0.6332, 0.4161], ["C", "2i", 0.3706, 0.7567, 0.9464], ["C", "2i", 0.4084, 0.1243, 0.1324], ["C", "2i", 0.4128, 0.814, 0.8515], ["C", "2i", 0.4902, 0.2371, 0.9461], ["O", "2i", 0.0034, 0.1333, 0.1819], ["O", "2i", 0.0869, 0.8529, 0.0992], ["O", "2i", 0.4009, 0.9186, 0.6066], ["Br", "2i", 0.1939, 0.4349, 0.6783]], "relaxed_in": "r²SCAN+rVV10", "starting_structure": "a measured one from the Crystallography Open Database"}, "ground_state": {"method": "r²SCAN+rVV10", "program": "our DFT code", "energy_above_hull_meV_per_atom": 263, "magnetic_order": "none"}, "notes_on_the_results": {"notes": ["The remaining notes are on the crystal's structure and ground state.", "Its volume ends 6% smaller than in the measured structure from which it began. The calculation leaves out thermal and zero-point expansion.", "In our tests on crystals of molecules, so narrow a gap in r²SCAN+rVV10 was typically 25 to 40% narrower than HSE06's, which may itself be too narrow."]}, "run_times": {"this_property": ["Our DFT code, r²SCAN+rVV10 single point with Bader charges (71 atoms, 60 k-points): 50 s on 16 vCPUs (AMD EPYC)."]}}